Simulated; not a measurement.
{"molecule": "SnF3", "what": "The cross section and rate for the ionisation of tin trifluoride by electrons, with its polarisability, in the gas", "formula": "F3Sn", "about": "Each species is calculated as one molecule in vacuum, in its lowest form found. Molecules are chosen to fill series, and some have never been made.", "series": ["The ions of MF3, in the gas", "The ions of SnF2X, in the gas", "The ions of SnX3, in the gas", "The ions of SnH₃₋ₙFₙ, in the gas", "The ions of SnMe₃₋ₙFₙ, in the gas", "The ions of SnFₙ, in the gas", "The ions of SnF₃₋ₙClₙ, in the gas", "The ions of SnF₃₋ₙBrₙ, in the gas", "The ions of SnF₃₋ₙIₙ, in the gas", "The ions of SnF₃₋ₙ(NH2)ₙ, in the gas", "The ions of SnF₃₋ₙ(OH)ₙ, in the gas"], "method": {"structure": "The lowest form found of the neutral, a doublet, from starts that the learned potential OrbMol-v2 proposed. It was relaxed in ωB97X-D3(BJ), in PySCF.", "cross_section": "The binary-encounter-Bethe (BEB) model of Kim and Rudd (Phys. Rev. A 50, 3954), a formula with no fitted constant, on the binding and kinetic energies of Hartree–Fock orbitals from PySCF 2.15.1. Those are in def2-TZVP. The level with the largest share (92%) of the orbital that ωB97X-D3(BJ)'s ion lacks is moved to ωB97M-V's vertical ionisation energy, as is any that lies above that, and the others keep Hartree–Fock's energies, which are often too deep. The rates depend strongly on those levels, so they're rougher than the peak. It's the total over all the ions that a collision gives, but leaves out excitation followed by autoionisation. Orbitals of like energies are listed together. Atoms beyond Ne have that basis uncontracted, and SBKJC core potentials, after Huo and Kim (Chem. Phys. Lett. 319, 576). Ionisation from those cores is left out.", "on_G₀W₀'s_levels": "The same sum, on ωB97X-D3(BJ)'s orbitals in that basis, with their binding energies from PySCF's G₀W₀ (density-fitted, by analytic continuation), and with no level moved. Each estimates a band of the photoelectron spectrum, without spin–orbit coupling, though beyond about 20 eV a real band often breaks up into satellites. Levels that DFT puts deeper than 40 eV only keep DFT's energies, and are marked so. A level's make-up is Löwdin's, in the free atoms' orbitals. Each spin has levels of its own, which only roughly stand for the ion's multiplets.", "dipole_and_polarisability": "ωB97M-V without its VV10 term, in PySCF, with all electrons in x2c-TZVPPall and diffuse functions. The polarisability is the electronic part alone, from the dipole in small static fields."}, "checks_against_measurements": ["On 13 measured peak cross sections of main-group molecules (etchants, CO2 and halides of Si, Ga, Ge and Sn), BEB on Hartree–Fock's levels is off by a mean of 1.54 Å² (20.6%), and it misses the limits that were set beforehand (20% in values, 50% in their differences, and 85% of those with the right sign). Its mean signed error is -9.8%, and its largest is 3.71 Å². Its differences between related molecules are 38% off, and 10 of the 11 that are clearly not zero have the right sign. On those 13, BEB on G₀W₀'s levels is off by 22.7%, and misses the limits too. On 7 more (alcohols, oxides of nitrogen and C2H2), which are too few to judge, the two are off by 12.5% and 20.6%, or 16.1% and 19.5% with a rough value for SiMe4.", "The rates, and the cross sections away from the peak, aren't checked.", "On 240 measured photoelectron bands up to 20 eV, of 50 small closed-shell molecules with no metal (matched in order), G₀W₀ is off by a mean of 0.24 eV (1.6%) and at most 1.0 eV, which passes the limit of 3% that was set beforehand. On 58 measured first bands of closed shells, many with heavy atoms, G₀W₀ is off by a mean of 0.15 eV (1.3%) and at most 0.5 eV, which passes the limit of 3% that was set beforehand. Radicals' aren't checked.", "On 16 measured polarisabilities (of hydrides, halides, three metallocenes and OsO4), ωB97M-V is off by a mean of 0.31 Å³ (3.6%), which passes the limit of 6% that was set beforehand, as do its trends. It had no case like this one, so this counts as unchecked."], "vertical_ionisation_energy_eV": {"ωB97M-V": 11.21, "PBE0-D3(BJ)": 11.2, "r²SCAN-D4": 11.12, "B2GP-PLYP-D3(BJ)": 11.21, "CCSD(T)": 11.18}, "Hartree–Fock_orbitals_[binding_eV,kinetic_eV,electrons]": [[12.3, 33.1, 1, "moved to the ionisation energy"], [16.8, 81.7, 3], [17.1, 83.8, 5], [17.6, 78.5, 5], [17.9, 76.3, 1], [18.5, 77.1, 2], [19.8, 61.5, 1], [20.9, 58.7, 1], [42.0, 104.7, 5], [42.6, 102.5, 1], [715.1, 1013.5, 6]], "BEB_cross_section_Å²": {"12 eV": 0.0383, "15 eV": 0.188, "20 eV": 0.806, "30 eV": 2.64, "50 eV": 4.55, "70 eV": 5.35, "100 eV": 5.69, "200 eV": 5.16, "500 eV": 3.38, "1000 eV": 2.14}, "its_peak": {"eV": 108, "Å²": 5.7}, "BEB_rate_coefficient_for_Maxwellian_electrons_m³_per_s": {"kT = 2 eV": {"value": 3.1e-17, "with_the_methods'_highest_and_lowest_ionisation_energies": [3.1e-17, 3.3e-17]}, "kT = 3 eV": {"value": 3.5e-16, "with_the_methods'_highest_and_lowest_ionisation_energies": [3.5e-16, 3.6e-16]}, "kT = 5 eV": {"value": 3.4e-15, "with_the_methods'_highest_and_lowest_ionisation_energies": [3.4e-15, 3.4e-15]}, "kT = 10 eV": {"value": 2.5e-14, "with_the_methods'_highest_and_lowest_ionisation_energies": [2.5e-14, 2.5e-14]}}, "on_G₀W₀'s_levels": {"G₀W₀_levels_[binding_eV,kinetic_eV,electrons,make-up]": [[11.5, 43.4, 1, "40% Sn 5s, 35% F 2p"], [14.9, 85.0, 8, "99% F 2p"], [15.3, 80.1, 3, "96% F 2p"], [15.8, 74.3, 3, "89% F 2p"], [16.4, 77.4, 2, "91% F 2p"], [18.2, 58.6, 1, "67% F 2p, 26% Sn 5s"], [18.8, 54.7, 1, "61% F 2p, 32% Sn 5s"], [36.0, 105.6, 5, "91% F 2s"], [36.6, 101.9, 1, "89% F 2s"], [673.5, 1012.9, 6, "100% F 1s", "DFT's"]], "BEB_cross_section_Å²": {"12 eV": 0.0206, "15 eV": 0.153, "20 eV": 1.36, "30 eV": 3.5, "50 eV": 5.65, "70 eV": 6.49, "100 eV": 6.8, "200 eV": 6.05, "500 eV": 3.92, "1000 eV": 2.47}, "its_peak": {"eV": 102, "Å²": 6.8}, "BEB_rate_coefficient_for_Maxwellian_electrons_m³_per_s": {"kT = 2 eV": 3.8e-17, "kT = 3 eV": 4.9e-16, "kT = 5 eV": 4.8e-15, "kT = 10 eV": 3.3e-14}, "agreement": "Its first level, at 11.47 eV, is 2% above ωB97M-V's vertical ionisation energy. Its peak is 19% above that on Hartree–Fock's levels, and its rate at kT = 3 eV is 40% above theirs."}, "in_ωB97M-V": {"dipole_moment_D": 3.17, "mean_polarisability_Å³": 5.48}, "atoms_in_ωB97X-D3(BJ)_Å": "Sn 0.000 0.000 0.000; F -1.341 -0.200 -1.345; F -0.804 1.044 1.382; F 1.346 1.113 -0.772", "run_times": ["ωB97X-D3(BJ) relaxations of a neutral species, with its vibrations, and its single points in four functionals and with spin–orbit coupling, and its ions at that structure, its Hartree–Fock orbitals and its dipole in small fields, in PySCF (4 atoms): 315 s on 4 vCPUs (AMD EPYC).", "ωB97X-D3(BJ) single points of a neutral and its cation, with the neutral's Hartree–Fock orbitals and G0W0 levels, in PySCF (4 atoms): 34 s on 4 vCPUs (Intel Xeon)."]}